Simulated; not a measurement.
{"formula": "BiCmTe3", "space_group": "R3m", "property": "band gap", "method": {"name": "HSE06, without phonons or spin–orbit coupling", "program": "dft", "known_error": "We have no test on such magnets, and in our tests on four magnetic dioxides of actinides HSE06 missed the measured gap by 0.3 eV on average."}, "notes": ["Spin–orbit coupling, which is left out, may narrow or close this gap.", "In our tests on 266 insulators with bismuth, it took 0.45 eV off the gap in the median, and up to 1.7.", "HSE06 with spin–orbit coupling isn't set up here for magnets.", "Coordinates of k are in the reciprocal axes of the conventional cell.", "The remaining notes are on the crystal's structure and ground state.", "Nearly all the compounds of Cm from which the hull is built are copies of like elements' compounds, so a missing competing phase is likelier than usual.", "r²SCAN+rVV10 can choose the wrong magnetic order, or give one to a crystal that really has none."], "caution": "The crystal's structure or ground state is in some doubt; see the notes after the results.", "values": {"band_gap_eV": 1.34, "gap_type": "direct", "valence_top_at": "zone-boundary point k = (0, 0, 1.5)", "conduction_bottom_at": "zone-boundary point k = (0, 0, 1.5)", "least_direct_gap_eV": 1.34, "band_gap_with_spin_orbit_eV": null}, "structure": {"cell": {"a": 4.405, "c": 31.555}, "sites": [["Bi", "3a", 0, 0, 0], ["Cm", "3a", 0, 0, 0.2025], ["Te", "3a", 0, 0, 0.3861], ["Te", "3a", 0, 0, 0.5984], ["Te", "3a", 0, 0, 0.8165]], "relaxed_in": "r²SCAN+rVV10", "starting_structure": "a guess, made by putting other elements into another crystal's structure, with its cell estimated from like compounds, by learned potentials and a fit to DFT's volumes"}, "ground_state": {"method": "r²SCAN+rVV10", "program": "dft", "energy_above_hull_meV_per_atom": 42, "band_gap_eV": 1.15, "band_gap_with_spin_orbit_eV": 0.0, "magnetic_order": "ferromagnetic", "kind_of_order_is_decided_in_this_method": false}, "notes_on_the_results": {"notes": ["Both edges belong to the majority spin.", "The remaining notes are on the crystal's structure and ground state.", "The magnetic order is undecided, since the lowest states are too close to rank with confidence.", "The gap depends on the order: in r²SCAN+rVV10 and on the same k-points, another state, with opposed spins and no net moment, has a gap that is 0.08 eV wider."]}, "run_times": {"this_property": ["HSE06 single point with band energies (5 atoms, 49 k-points, bands at 4 k-points, spin-polarised): 99 s on 16 vCPUs (Intel Xeon).", "PBEsol+U single point (5 atoms, 16 k-points, spin-polarised): 3 s on 4 vCPUs (AMD EPYC).", "HSE06 single point (5 atoms, 49 k-points, spin-polarised): 44 s on 16 vCPUs (Intel Xeon).", "Together these used 38 vCPU-minutes."]}}